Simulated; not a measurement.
{"formula": "Cu4O(PO4)2", "space_group": "P-1", "property": "band gap", "method": {"name": "HSE06, without phonons or spin–orbit coupling", "program": "dft", "known_error": "In our tests on nine magnetic oxides of copper, HSE06's gap was always wider than the measured one, by 1.4 eV on average."}, "notes": ["Whether the gap is direct is judged in the zone of the magnetic cell, which is twice as large as the crystal's primitive cell and folds its bands.", "Excitations within a partly filled d shell can absorb light far below this gap.", "The remaining notes are on the crystal's structure and ground state.", "r²SCAN can choose the wrong magnetic order, or give one to a crystal that really has none."], "values": {"band_gap_eV": 3.84, "gap_type": "direct", "least_direct_gap_eV": 3.84, "sizes_of_the_largest_moments_within_atomic_spheres_μB": {"Cu": 0.78, "O": 0.19}}, "structure": {"cell": {"a": 6.252, "b": 7.567, "c": 8.038, "alpha": 99.77, "beta": 112.16, "gamma": 97.9}, "sites": [["Cu", "2i", 0.0898, 0.3778, 0.2393], ["Cu", "2i", 0.1494, 0.8815, 0.5876], ["Cu", "2i", 0.3434, 0.8253, 0.0635], ["Cu", "2i", 0.3876, 0.6076, 0.7601], ["P", "2i", 0.1281, 0.239, 0.8481], ["P", "2i", 0.5003, 0.284, 0.5777], ["O", "2i", 0.0131, 0.0856, 0.6656], ["O", "2i", 0.0203, 0.7735, 0.0372], ["O", "2i", 0.1488, 0.4296, 0.8065], ["O", "2i", 0.2016, 0.776, 0.7971], ["O", "2i", 0.2476, 0.2925, 0.4628], ["O", "2i", 0.3488, 0.7199, 0.537], ["O", "2i", 0.3715, 0.2078, 0.9704], ["O", "2i", 0.383, 0.5312, 0.2641], ["O", "2i", 0.4914, 0.8756, 0.328]], "relaxed_in": "r²SCAN", "starting_structure": "a measured one from the Crystallography Open Database"}, "ground_state": {"method": "r²SCAN", "program": "dft", "energy_above_hull_meV_per_atom": 11, "band_gap_eV": 1.31, "magnetic_order": "antiferromagnetic"}, "run_times": {"this_property": ["HSE06 single point with band energies (60 atoms, 8 k-points, bands at 6 k-points, spin-polarised): 2.2 min on 32 vCPUs (AMD EPYC)."]}}